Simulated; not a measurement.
{"formula": "Co3Sn2S2", "space_group": "R-3m", "property": "relaxed structure and ground state", "method": {"name": "r²SCANh", "program": "dft", "in_general": "The crystal is relaxed with density functional theory in a plane-wave PAW code, using r²SCANh, a hybrid of r²SCAN with a tenth of exact exchange, with spin. DFT starts from a learned potential's guess (PET-MAD or PET-OMat) where that lies near the starting structure, and from the starting structure too where the guess goes far. A few collinear magnetic orders are tried wherever a moment survives, and the relaxation keeps the starting symmetry unless such an order lowers it. All this is at 0 K, for perfectly ordered crystals, without zero-point energy, spin–orbit coupling, a Hubbard U or long-range dispersion forces. Here r²SCAN relaxes each crystal first and searches its magnetic orders. r²SCANh then relaxes it again on a coarser k-mesh, and its energy is corrected to the usual mesh by the change that r²SCAN shows between the two. That leaves an error of about 2 meV per atom in an insulator, and up to 20 in a metal. Where both functionals give a crystal no moments and a gap of over 0.15 eV, and r²SCAN shows that the coarser mesh displaces its structure, that is corrected in the same way.", "caveats": ["The hcp Co that was compared keeps the crystal's symmetry. In our tests in HSE06, a state of its d orbitals with lower symmetry lay up to 0.11 eV per atom below that, though still above fcc Co."]}, "notes": ["r²SCANh began from r²SCAN's result, and ran on a coarser k-mesh. Its energy is corrected to the usual mesh by the change that r²SCAN shows between the two, which in a metal leaves it uncertain by 5 to 20 meV per atom.", "The hcp Co that was compared keeps the crystal's symmetry. In our tests in HSE06, a state of its d orbitals with lower symmetry lay up to 0.11 eV per atom below that, though still above fcc Co."], "structure": {"cell": {"a": 5.437, "c": 13.244}, "sites": [["Co", "9d", 0.5, 0, 0.5], ["Sn", "3a", 0, 0, 0], ["Sn", "3b", 0, 0, 0.5], ["S", "6c", 0, 0, 0.2834]], "relaxed_in": "r²SCANh", "starting_structure": "a measured one from the Crystallography Open Database", "before_relaxation": {"space_group": "R-3m", "cell": {"a": 5.357, "c": 13.127}, "sites": [["Co", "9d", 0.5, 0, 0.5], ["Sn", "3a", 0, 0, 0], ["Sn", "3b", 0, 0, 0.5], ["S", "6c", 0, 0, 0.283]]}}, "values": {"volume_Å3_per_atom": 16.15, "density_g_per_cm3": 7.03, "formation_energy_eV_per_atom": -0.259, "band_gap_eV": 0.0, "magnetic_order": "ferromagnetic", "net_spin_moment_μB_per_formula_unit": 3.0, "largest_atomic_spin_moment_μB": 1.21}, "measured": ["Measured at an unlisted temperature: a = 5.357 Å and c = 13.127 Å (Solid State Sciences 11, 513, 2009; COD 1528948). The relaxed volume is 3.9% larger. In the measured cell, the relaxed fractional coordinates put every atom within 0.01 Å of its measured place."], "notes_on_the_results": {"notes": ["Relaxed Co₃Sn₂S₂: space group R-3m, 7 atoms in the primitive cell, 16.15 Å³ per atom, 7.03 g/cm³", "Neighbours: Co has 2 S at 2.20 Å (180° apart), 4 Sn (2 at 2.71 and 2 at 2.72 Å) and 4 Co at 2.72 Å. Sn1 has 6 Co at 2.71 Å and 6 S at 3.21 Å [2 more S at 3.75 Å]. Sn2 has 6 Co at 2.72 Å and 2 S at 2.87 Å. S has 3 Co at 2.20 Å and 4 Sn (1 at 2.87 and 3 at 3.21 Å). The shortest Sn–Sn distance is 3.84 Å.", "Formation energy: −0.259 eV per atom, from ferromagnetic fcc Co (space group Fm-3m; r²SCANh puts this form 136 meV per atom lower than hcp Co), grey Sn (space group Fd-3m) and orthorhombic S₈ (space group Fddd).", "Magnetism: ferromagnetic, with a net moment of 3.00 μB per formula unit (μ₀M = 0.309 T). The moments within atomic spheres, whose radii are about 0.4 of each atom's shortest bond and so grow with it, are Co 1.21, Sn2 −0.15, S −0.07 μB. r²SCAN searched the magnetic orders from nine collinear starts, and its best with opposed spins was then relaxed in r²SCANh too. In r²SCANh that lies 70 meV per Co above parallel spins, give or take 47 on these k-meshes. In r²SCAN itself, the best order with opposed spins lies 3.6 meV per Co above parallel spins.", "The d or f electrons can settle in several states. Started from orbitals that a U had ordered, they end 18 meV per atom lower than from the usual start, before r²SCANh moves any atom, and that state is given. The U itself isn't in the result. In a metal so small a difference may come from the coarse k-mesh, so the other state may be the lower.", "r²SCAN had relaxed the crystal to 15.43 Å³ per atom.", "Band gap (r²SCANh): none, so it is a metal."]}, "run_times": {"this_calculation": ["r²SCAN single point, 15 runs: from 5 s (7 atoms, 7×7×7 k-mesh, light settings) to 45 s (14 atoms, 200 k-points, spin-polarised, light settings) on 4 vCPUs, summing to 4.6 min.", "r²SCAN single point, 5 runs (14 atoms, spin-polarised): from 14 s (512 k-points) to 19 s (500 k-points) on 16 vCPUs, summing to 88 s.", "r²SCAN relaxation, 2 runs (spin-polarised): 9 s (7 atoms, 7×7×7 k-mesh, 6 steps) and 32 s (14 atoms, 200 k-points, 5 steps) on 16 vCPUs (AMD EPYC).", "r²SCAN relaxation (14 atoms, 196 k-points, spin-polarised, 6 steps): 4 s on one H100 GPU.", "r²SCAN single point, 2 runs (spin-polarised, light settings): 33 s (14 atoms, 200 k-points) and 2.0 min (7 atoms, 7×7×7 k-mesh) on 4 vCPUs.", "r²SCANh single point, 5 runs (spin-polarised): from 2.7 min (7 atoms, 128 k-points) to 8.0 min (14 atoms, 64 k-points) on 16 vCPUs, summing to 21 min.", "PBEsol+U single point, 9 runs (spin-polarised): from 4 s (7 atoms, 3×3×3 k-mesh) to 17 s (14 atoms, 16 k-points) on 4 vCPUs, summing to 78 s.", "PBEsol+U search for the lowest filling of the orbitals, 3 runs (spin-polarised, light settings): from 25 s (7 atoms, 3×3×3 k-mesh) to 3.0 min (14 atoms, 16 k-points) on 4 vCPUs (Intel Xeon), summing to 4.3 min.", "PBEsol+U single point (7 atoms, 3×3×3 k-mesh, spin-polarised): 16 s on 4 vCPUs (Intel Xeon Platinum 8375C).", "r²SCANh single point, with its SCF unconverged, 2 runs (7 atoms, 128 k-points, spin-polarised): 29 s to 1.8 min each on 16 vCPUs.", "r²SCANh relaxation, 2 runs (spin-polarised): 14 min (7 atoms, 128 k-points, 5 steps) and 20 min (14 atoms, 64 k-points, 4 steps) on 16 vCPUs (Intel Xeon).", "Together these used 17 vCPU-hours and 4 s of an H100."]}}